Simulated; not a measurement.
{"conductor": "WSi2 (C11b)", "grain_boundary": "asymmetric 60° boundary (-9 3 4)/(-5 -1 20)", "series": ["Asymmetric high-angle grain boundaries in WSi2 (C11b)"], "method_of_the_energies": "Plane-wave PAW DFT in our DFT code, at 0 K, without vibrations or spin–orbit coupling. The periodic cell has 297 atoms, and two boundaries about 17 Å apart, which an inversion makes alike. r²SCAN relaxed its atoms (to 0.015 eV/Å, on a coarser mesh, and without the program's test for saddles) and its third vector. The energies are single points on a mesh of 16 k-points in the whole zone, in a single layer along the normal, with a Gaussian smearing of 0.15 eV extrapolated to none, and with the search for lower electronic states on. Those in PBEsol and RPBE are on r²SCAN's structures, scaled evenly to each method's own bulk volume. The plane waves fade out smoothly around 450 eV in r²SCAN, 450 eV in PBEsol and 450 eV in RPBE. The boundary's energy is the excess over the perfect crystal, strained as each grain is, on the same k-points in the plane, so that much of their error cancels.", "method_of_the_resistance": "Landauer transmission at zero bias between two semi-infinite perfect crystals, from plane-wave PAW DFT in our DFT code, in r²SCAN, PBEsol, LAK (the meta-GGA of Lebeda, Aschebrock and Kümmel) and PBEsol+SOC (with spin–orbit coupling), all on one structure. The junction's potential comes from a slab of 510 atoms, with about 20 Å or more of each crystal, k-points that span 38 Å or more, a Gaussian smearing of 0.1 eV and no search for lower electronic states. Each crystal's potential comes from a bulk run of its own. The plane waves fade out smoothly around 330 eV in r²SCAN, 330 eV in PBEsol, 570 eV in LAK and 330 eV in PBEsol+SOC. The conductance per area, G, is averaged over the electrons' energies at 300 K, with the atoms at rest, and is summed over 114 inequivalent k-points in r²SCAN, on a fixed mesh of 16×14. With G₁ and G₂ the perfect crystals' ballistic conductances, the specific resistance is 1/G − (1/G₁ + 1/G₂)/2, a formula that takes the arriving electrons' directions to be randomised. 1 fΩ m² is 10⁻¹⁵ Ω m². The junction is one boundary of the periodic cell, cut midway to the next on each side, and not relaxed again. The program's second, refined self-consistent run was left out.", "structure_found_by": "Learned potentials only proposed the structures. 4 independent searches, and one more from their best, made 9,917 trials on the learned PET-MAD-XS, many with annealing, that varied the grains' slide and the boundary's number of atoms, and exchanged unlike atoms, at the crystal's own composition. The learned PET-MAD ranked the best, and another learned potential annealed the lowest again. r²SCAN relaxed 22 candidates, and this is the lowest that ended soundly, as the relaxation's mesh ranked them. No larger repeat was tried, and the search kept the boundary to a layer about 10 Å thick.", "tests": "These tests began from our usual meshes, which have a single layer of k-points along the normal. We tested one randomly drawn high-angle boundary in each of nine conductors, in r²SCAN. Grains about 1.7 times as thick changed the energy by at most 3%. Outside MoSi2, they changed the resistance by 4% in Cu and by under 2% in the rest. In six, 18 Å of each crystal in place of 11, and a finer sum over k-points, each changed the resistance by under 1%. MoSi2's changed by 7% with a longer slab and by 2% with a finer sum. Searches twice as long, from other seeds, changed the energy by at most 1.9% for eight boundaries in elemental metals and eight in compounds, but two of their resistances by 5 and 9%. For one boundary each in CoAl, RhAl, IrAl, NiSi and NiSi2, 22 Å of each crystal in place of 15 changed the resistance by at most 0.4%, though a crystal's potential had strayed by up to 0.5 eV. On 15 ordered grain boundaries in 11 conductors, 25 Å of each crystal in the slab changed the resistance by at most 0.5%. As a second code, SIESTA with TBtrans repeated 21 of our smaller general boundaries and faults in PBEsol, on the same structures and by the same formula. Of those, 9 had guests, and all were drawn at random. Our DFT code's whole resistance differed from SIESTA's by a median 0.9%, and by at most 19%.", "lab_check": "We found no usable measurement of the resistance of a boundary or fault in such a compound. On elemental metals' clean boundaries this method missed its lab check, as in earlier studies, since real polycrystals resisted up to several times as much. These energies haven't been compared with measurements.", "geometry": {"chosen": "At random, from the boundaries with unlike planes on the two sides that fit a small periodic cell, are turned by over 15° and lie over 10° from a symmetric one. It stands for a general boundary, but isn't a draw from a real film's.", "lower grain": {"plane": "(-9 3 4)", "along_x": "[-1 -3 0]"}, "upper grain": {"plane": "(-5 -1 20)", "along_x": "[-3 -5 -1]"}, "disorientation_deg": 60, "that_smallest_equivalent_rotation's_axis_from_the_boundary's_normal_deg": 64, "largest_strain_of_either_grain_in_the_plane_percent": 0.35, "r²SCAN_lattice_constants_A": [3.212, 3.212, 7.804]}, "doubts": ["Some of these results are doubtful; see the notes after them."], "energy_J_m2": {"r²SCAN": 1.66, "PBEsol": 1.61, "RPBE": 1.44}, "resistance": {"r²SCAN": {"specific_resistance_fOhm_m2": 15.3, "conductance_per_fOhm_m2": 0.04508, "perfect_crystal's_ballistic_conductance_per_fOhm_m2": {"lower grain": 0.135, "upper grain": 0.157}, "percent_of_channels_reflected": {"lower grain": 66.7, "upper grain": 71.3}, "percent_that_must_reflect_for_want_of_a_channel_at_the_same_wavevector_of_this_cell": {"lower grain": 17.0, "upper grain": 29.0}, "change_in_the_resistance_on_every_other_k_point_percent": -8.1}, "PBEsol": {"specific_resistance_fOhm_m2": 14.2, "conductance_per_fOhm_m2": 0.04858, "perfect_crystal's_ballistic_conductance_per_fOhm_m2": {"lower grain": 0.143, "upper grain": 0.171}, "percent_of_channels_reflected": {"lower grain": 66.0, "upper grain": 71.6}, "percent_that_must_reflect_for_want_of_a_channel_at_the_same_wavevector_of_this_cell": {"lower grain": 14.0, "upper grain": 28.0}, "change_in_the_resistance_on_every_other_k_point_percent": -3.0}, "LAK": {"specific_resistance_fOhm_m2": 15.5, "conductance_per_fOhm_m2": 0.04425, "perfect_crystal's_ballistic_conductance_per_fOhm_m2": {"lower grain": 0.132, "upper grain": 0.149}, "percent_of_channels_reflected": {"lower grain": 66.6, "upper grain": 70.2}, "percent_that_must_reflect_for_want_of_a_channel_at_the_same_wavevector_of_this_cell": {"lower grain": 20.0, "upper grain": 29.0}, "change_in_the_resistance_on_every_other_k_point_percent": -9.0}, "PBEsol+SOC": {"specific_resistance_fOhm_m2": 14.7, "conductance_per_fOhm_m2": 0.04684, "perfect_crystal's_ballistic_conductance_per_fOhm_m2": {"lower grain": 0.137, "upper grain": 0.167}, "percent_of_channels_reflected": {"lower grain": 65.9, "upper grain": 72.0}, "percent_that_must_reflect_for_want_of_a_channel_at_the_same_wavevector_of_this_cell": {"lower grain": 14.0, "upper grain": 29.0}, "change_in_the_resistance_on_every_other_k_point_percent": -4.9}}, "its_range_across_methods_as_percent_of_their_mean": 8.7, "resistivity_that_one_such_boundary_across_a_line_every_10_nm_would_add_uOhm_cm": {"r²SCAN": 153, "PBEsol": 142, "LAK": 155, "PBEsol+SOC": 147}, "resistance_over_that_of_a_wall_that_scatters_every_electron_at_random": {"r²SCAN": 2.2, "PBEsol": 2.2, "LAK": 2.2, "PBEsol+SOC": 2.2}, "copper_by_the_same_methods": {"of": "the mean of six asymmetric high-angle grain boundaries", "specific_resistance_fOhm_m2": {"r²SCAN": 0.185, "PBEsol": 0.184, "LAK": 0.19}, "this_one's_over_that": {"r²SCAN": 83, "PBEsol": 77, "LAK": 82}}, "another_form_of_this_boundary": {"about": "In r²SCAN, the highest form on which one of the searches ended, as the relaxation's mesh ranked them.", "energy_J_m2": 1.67, "specific_resistance_fOhm_m2": 19.5}, "the_boundary": {"about": "In r²SCAN, against the perfect crystal with as many atoms. An atom is disturbed if its dozen or so nearest neighbours lie, as a root mean square, over 0.26 Å from their places on either side, where one of the wrong element counts as missing.", "repeat's_area_A2": 121.0, "excess_volume_A3_per_A2": 0.31, "disturbed_atoms_per_nm2": 38.8, "thickness_of_their_layer_A": 5.5, "change_in_pairs_within_2.92_A_per_nm2": {"Si–Si": -4.1, "Si–W": -14.9, "W–W": 0.8}, "shortest_distances_A": {"Si–Si": {"here": 2.25, "in_the_bulk": 2.58}, "Si–W": {"here": 2.44, "in_the_bulk": 2.61}, "W–W": {"here": 2.59, "in_the_bulk": 3.21}}, "roomiest_hole's_distance_to_its_atoms_A": {"here": 2.18, "in_the_bulk": 1.74}}, "structure": {"repeat_in_the_plane_A": [[10.1499, 0.0, 0.0], [1.0284, 11.9208, 0.0]], "lower_crystal": {"fills_the_heights_below_A": -0.057, "vectors_A": [[10.1499, 0.0, 0.0], [1.0284, 11.9208, 0.0], [2.0254, -4.0317, 0.3334]], "atoms_A": [["W", 0.0, 0.0, 0.0], ["Si", 0.003, 2.584, 0.446], ["Si", 0.006, 5.131, 0.887]]}, "atoms_between_A": [["W", 0.0, 0.0, 0.0], ["Si", 8.121, 6.615, 0.119], ["Si", 5.078, 1.277, 0.217], ["W", 3.058, 7.888, 0.32], ["Si", 10.151, 2.581, 0.461], ["Si", 8.123, 9.166, 0.563], ["W", 5.071, 3.864, 0.655], ["Si", 3.06, 10.474, 0.772], ["Si", 10.154, 5.133, 0.891], ["W", 8.132, 11.743, 0.996], ["Si", 5.08, 6.437, 1.123], ["Si", 2.039, 1.111, 1.22], ["W", 10.159, 7.716, 1.32], ["Si", 7.092, 2.409, 1.468], ["Si", 5.087, 8.992, 1.549], ["W", 2.042, 3.682, 1.669], ["Si", 10.163, 10.304, 1.767], ["Si", 7.105, 4.964, 1.897], ["W", 5.078, 11.574, 1.988], ["Si", 2.056, 6.261, 2.082], ["Si", 9.133, 0.935, 2.23], ["W", 7.111, 7.532, 2.358], ["Si", 4.066, 2.229, 2.451], ["Si", 2.055, 8.823, 2.521], ["W", 9.133, 3.518, 2.661], ["Si", 7.097, 10.131, 2.799], ["Si", 4.087, 4.784, 2.924], ["W", 2.055, 11.415, 2.985], ["Si", 9.127, 6.08, 3.109], ["Si", 6.088, 0.768, 3.218], ["W", 4.05, 7.375, 3.318], ["Si", 1.006, 2.051, 3.475], ["Si", 9.132, 8.662, 3.526], ["W", 6.108, 3.323, 3.617], ["Si", 4.079, 9.955, 3.768], ["Si", 1.026, 4.597, 3.843], ["W", 9.135, 11.227, 3.967], ["Si", 6.032, 5.89, 4.206], ["W", 1.021, 7.199, 4.275], ["Si", 3.067, 0.594, 4.281], ["Si", 8.115, 1.893, 4.472], ["Si", 6.079, 8.462, 4.561], ["W", 3.036, 3.165, 4.653], ["Si", 1.08, 9.848, 4.664], ["W", 6.113, 11.053, 4.949], ["Si", 8.065, 4.422, 4.95], ["Si", 3.072, 5.743, 5.127], ["Si", 10.092, 0.447, 5.301], ["W", 8.148, 7.019, 5.37], ["Si", 5.08, 1.796, 5.409], ["Si", 3.052, 8.306, 5.599], ["W", 10.15, 3.01, 5.612], ["Si", 8.105, 9.623, 5.801], ["Si", 10.201, 5.503, 5.915], ["W", 3.058, 10.886, 5.995], ["Si", 7.071, 0.271, 6.206], ["Si", 10.275, 8.341, 6.254], ["W", 5.034, 6.868, 6.333], ["Si", 1.979, 1.553, 6.426], ["Si", 4.682, 4.146, 6.526], ["W", 7.009, 2.843, 6.666], ["Si", 5.097, 9.467, 6.687], ["Si", 2.018, 4.131, 6.848], ["W", 10.167, 10.7, 6.849], ["Si", 6.928, 5.373, 7.081], ["W", 1.85, 6.707, 7.278], ["Si", 7.031, 8.033, 7.556], ["Si", 9.346, 6.886, 7.714], ["Si", 1.954, 9.285, 7.761], ["Si", 4.634, 11.553, 7.925], ["W", 7.022, 10.577, 7.986], ["Si", 0.879, 0.009, 8.163], ["W", 8.521, 0.799, 8.349], ["Si", 5.966, 1.254, 8.395], ["Si", 8.697, 3.307, 8.473], ["Si", 3.445, 1.971, 8.52], ["W", 0.942, 2.537, 8.669], ["Si", 5.945, 3.813, 8.843], ["W", 3.443, 4.493, 8.922], ["Si", 0.915, 5.097, 9.118], ["Si", 3.573, 7.139, 9.171], ["Si", 8.431, 5.633, 9.342], ["W", 6.008, 6.365, 9.348], ["Si", 0.887, 7.721, 9.527], ["W", 8.482, 8.263, 9.692], ["Si", 5.945, 8.963, 9.726], ["Si", 3.435, 9.614, 9.821], ["W", 0.914, 10.254, 9.958], ["Si", 8.58, 10.871, 9.965], ["Si", 6.005, 11.521, 10.186], ["W", 2.439, 0.277, 10.268], ["Si", 10.028, 0.929, 10.402], ["Si", 7.49, 1.576, 10.51], ["W", 4.951, 2.199, 10.638], ["Si", 2.441, 2.87, 10.719], ["Si", 10.03, 3.47, 10.867], ["W", 7.495, 4.11, 11.003], ["Si", 4.958, 4.772, 11.059], ["Si", 2.445, 5.462, 11.148], ["W", 10.045, 6.044, 11.318], ["Si", 7.488, 6.726, 11.413], ["Si", 4.949, 7.335, 11.505], ["W", 2.435, 7.997, 11.619], ["Si", 10.045, 8.635, 11.722], ["Si", 7.498, 9.286, 11.832], ["W", 4.963, 9.912, 11.957], ["Si", 2.436, 10.565, 12.018], ["Si", 10.044, 11.198, 12.164], ["W", 7.519, 11.843, 12.291], ["Si", 3.958, 0.555, 12.391], ["Si", 1.416, 1.211, 12.512], ["W", 9.039, 1.849, 12.646], ["Si", 6.493, 2.475, 12.734], ["Si", 3.953, 3.141, 12.851], ["W", 1.432, 3.785, 12.96], ["Si", 9.038, 4.416, 13.072], ["Si", 6.489, 5.062, 13.189], ["W", 3.957, 5.709, 13.295], ["Si", 1.437, 6.35, 13.384], ["Si", 9.033, 6.998, 13.525], ["W", 6.499, 7.633, 13.634], ["Si", 3.969, 8.273, 13.72], ["Si", 1.426, 8.926, 13.837], ["W", 9.043, 9.567, 13.956], ["Si", 6.508, 10.199, 14.048], ["Si", 3.959, 10.852, 14.173], ["W", 1.435, 11.492, 14.278], ["Si", 8.02, 0.209, 14.383], ["Si", 5.478, 0.855, 14.511], ["W", 2.945, 1.501, 14.615], ["Si", 0.414, 2.143, 14.716], ["Si", 8.02, 2.788, 14.851], ["W", 5.483, 3.427, 14.96], ["Si", 2.955, 4.071, 15.052], ["Si", 0.413, 4.721, 15.18], ["W", 8.027, 5.356, 15.291], ["Si", 5.494, 5.997, 15.386], ["Si", 2.949, 6.648, 15.511], ["W", 10.569, 7.288, 15.616], ["Si", 8.032, 7.926, 15.716], ["Si", 5.489, 8.574, 15.844], ["W", 2.958, 9.215, 15.944], ["Si", 10.576, 9.855, 16.041], ["Si", 8.031, 10.502, 16.174], ["W", 5.498, 11.143, 16.277], ["Si", 2.967, 11.782, 16.375], ["Si", 9.545, 0.511, 16.504], ["W", 7.008, 1.149, 16.612], ["Si", 4.478, 1.787, 16.714]], "upper_crystal": {"fills_the_heights_above_A": 16.777, "vectors_A": [[10.1499, 0.0, 0.0], [1.0284, 11.9208, 0.0], [2.5414, 1.928, 0.3318]], "atoms_A": [["W", 7.508, 11.849, 12.297], ["Si", 6.501, 12.785, 14.519], ["Si", 5.508, 13.71, 16.712]]}}, "notes_on_the_results": {"doubts": ["In r²SCAN another form, within 0.02 J/m² of this one, resists 28% more.", "In r²SCAN, PBEsol, LAK and PBEsol+SOC: a crystal has few channels. "]}, "run_times": ["r²SCAN relaxation of the bulk, in our DFT code (3 atoms): 50 s on 16 vCPUs (AMD EPYC).", "r²SCAN relaxation of the two strained crystals, in our DFT code (3 atoms): 201 s on 16 vCPUs (AMD EPYC).", "search for the boundary's low forms, on the learned potentials PET-MAD-XS and PET-MAD, 5 runs: 5,487 to 6,737 s each on 32 vCPUs (AMD EPYC, Intel Xeon).", "anneals by molecular dynamics, and relaxations with a learned potential, and not DFT, 3 runs (288 to 297 atoms): 557 to 645 s each on one shared H100.", "r²SCAN relaxation of a form of the boundary, in our DFT code, 22 runs (273 to 297 atoms): 11 to 20 s each on one H200.", "r²SCAN single points of the grains' perfect crystals, in our DFT code, 2 runs (3 atoms): 7 to 14 s each on one H200.", "r²SCAN single point of the bicrystal, in our DFT code, 2 runs (297 atoms): 90 to 93 s each on one H200.", "PBEsol relaxation of the bulk, in our DFT code (3 atoms): 18 s on one H200.", "PBEsol single point of the bicrystal, in our DFT code (297 atoms): 47 s on one H200.", "PBEsol single points of the grains' perfect crystals, in our DFT code (3 atoms): 10 s on one H200.", "RPBE relaxation of the bulk, in our DFT code (3 atoms): 15 s on one H200.", "RPBE single point of the bicrystal, in our DFT code (297 atoms): 48 s on one H200.", "RPBE single points of the grains' perfect crystals, in our DFT code (3 atoms): 11 s on one H200.", "r²SCAN transmission in our DFT code, 2 runs (510 atoms): 340 to 341 s each on one H200.", "PBEsol transmission in our DFT code (510 atoms): 571 s on one H200.", "LAK transmission in our DFT code (510 atoms): 501 s on one H200.", "PBEsol+SOC transmission in our DFT code (510 atoms): 3,161 s on one H200."]}